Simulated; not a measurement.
{"formula": "GeVMoO6", "space_group": "Pc", "property": "band gap", "method": {"name": "HSE06, without phonons or spin–orbit coupling", "program": "dft", "known_error": "In our tests on 44 magnetic insulators of 3d metals, HSE06 missed the measured gap, mostly an edge of absorption, by 0.7 eV on average, and was usually too wide."}, "notes": ["HSE06's band edges were sought on its k-mesh, at points where the ground state's bands lie at or near their edges, and where its own levels pointed to a narrower gap. So a place that symmetry doesn't fix is usually taken from those bands, and is only rough.", "An atomic sphere holds only a third to three quarters of a 4d or 5d ion's spin.", "Coordinates of k are in the reciprocal axes of the conventional cell.", "The remaining notes are on the crystal's structure and ground state.", "The gap in r²SCAN+U may be too narrow, but a U on Mo or W can also open a gap in a crystal that is really a metal.", "r²SCAN+U can choose the wrong magnetic order, or give one to a crystal that really has none.", "A U can give moments to a compound with one d electron that really has none, as it does the metal SrVO₃, and VO₂, whose ions really pair.", "With a U, an order of the d orbitals can distort a crystal far more than it really does."], "caution": "Some of these results are doubtful; see the notes after them.", "structure": {"cell": {"a": 4.525, "b": 4.526, "c": 10.027, "beta": 116.26}, "sites": [["Ge", "2a", 0, 0.2483, 0], ["V", "2a", 0.3226, 0.2549, 0.3331], ["Mo", "2a", 0.6647, 0.2516, 0.6645], ["O", "2a", 0.0475, 0.4571, 0.843], ["O", "2a", 0.2899, 0.0378, 0.4919], ["O", "2a", 0.3537, 0.4352, 0.1621], ["O", "2a", 0.6463, 0.0575, 0.8391], ["O", "2a", 0.7045, 0.4502, 0.4959], ["O", "2a", 0.9787, 0.0583, 0.1631]], "relaxed_in": "r²SCAN+U (U = 1 eV on V and 2.7 eV on Mo)", "starting_structure": "a calculated one from the Alexandria database"}, "values": {"band_gap_eV": 1.13, "gap_type": "indirect", "valence_top_at": "zone-boundary point k = (0, 0, 0.5)", "conduction_bottom_at": "zone-boundary point k = (0, 0.5, 0.5)", "least_direct_gap_eV": 1.47, "least_direct_gap_at": "near k = (0.2, 0.4, −0.5)", "sizes_of_the_largest_moments_within_atomic_spheres_μB": {"Mo": 1.02, "V": 0.88}}, "ground_state": {"method": "r²SCAN+U", "program": "dft", "energy_above_hull_meV_per_atom": 16, "band_gap_eV": 0.82, "magnetic_order": "antiferromagnetic"}, "notes_on_the_results": {"notes": ["HSE06 can hold up moments and open a false gap in a compound of a 4d or 5d metal that is really a metal, as many ruthenates and molybdates are.", "The remaining notes are on the crystal's structure and ground state.", "The crystal's relaxation began in space group P4_2nm with 18 atoms in the primitive cell, and didn't keep that symmetry."]}, "run_times": {"this_property": ["HSE06 single point with band energies, 2 runs (18 atoms, 50 k-points, bands at 9 k-points, spin-polarised): 1.8 to 1.9 min each on 16 vCPUs (AMD EPYC).", "PBEsol+U single point, 2 runs (18 atoms, 18 k-points, spin-polarised): 14 s each on 4 vCPUs (AMD EPYC).", "PBEsol+U search for the lowest filling of the orbitals (18 atoms, 18 k-points, spin-polarised, light settings): 69 s on 4 vCPUs (AMD EPYC).", "Together these used 65 vCPU-minutes."]}}